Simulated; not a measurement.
{"formula": "K2TlPaF8", "space_group": "I-4m2", "property": "spin–orbit splittings at the band edges", "method": {"name": "r²SCAN with spin–orbit coupling", "program": "dft", "known_error": "In our tests on 11 semiconductors with no atom heavier than tellurium, r²SCAN's split-off energies were typically 5% under the measured ones (in Carrier and Wei, arXiv:cond-mat/0403409), while its gaps are usually too narrow, and its spin splittings have had only one test against measurement (Sakano et al., arXiv:1205.3005)."}, "notes": ["The bands, and so the gap, were made self-consistent with spin–orbit coupling, with no atom moved.", "Coordinates of k are in the reciprocal axes of the conventional cell.", "The remaining notes are on the crystal's structure and ground state.", "Few compounds of Pa have been made, so a missing competing phase is likelier than usual.", "Where empty 5f levels set the gap, that in r²SCAN can be far narrower than a hybrid functional's, and we haven't tested it against measurement.", "With spin–orbit coupling a gap in r²SCAN is usually too narrow, so it needn't be nearer the real one than the gap without."], "values": {"r²SCAN_gap_without_the_coupling_eV": 3.45, "r²SCAN_gap_with_the_coupling_eV": 3.21, "valence_top_at": "zone-boundary point k = (0.5, 0.5, 0.5)", "conduction_bottom_at": "near k = (0.58, 0, 0.08)", "valence_spin_splitting_meV": 8, "conduction_spin_splitting_meV": 34}, "structure": {"cell": {"a": 5.959, "c": 12.144}, "sites": [["K", "2a", 0, 0, 0], ["K", "2c", 0, 0.5, 0.25], ["Tl", "2b", 0, 0, 0.5], ["Pa", "2d", 0, 0.5, 0.75], ["F", "16j", 0.2123, 0.2824, 0.8553]], "relaxed_in": "r²SCAN", "starting_structure": "a calculated one from the Alexandria database"}, "ground_state": {"method": "r²SCAN", "program": "dft", "energy_above_hull_meV_per_atom": 6, "magnetic_order": "none"}, "notes_on_the_results": {"notes": ["Without the coupling, neither edge is a threefold level that lies clear of the other bands, so no split-off energy is given.", "Spins at the valence edge: the band's two branches lie 7.5 meV apart. The edge is a valley away from the k-points at which time reversal makes them meet, so it has no linear coefficient.", "Spins at the conduction edge: the band's two branches lie 34 meV apart. The edge is a valley away from the k-points at which time reversal makes them meet, so it has no linear coefficient. Of such points the band comes nearest to the edge at the zone-boundary point k = (0.5, 0, 0.5), 19 meV higher, near which its branches part by 2αk, with α of 0.11 eV Å along [1 0 −3], under 0.05 along [0 1 0], and next to nothing at right angles to both."]}, "run_times": {"this_property": ["r²SCAN+SOC single point with band energies (12 atoms, 75 k-points, with a search for the band edges over many further k-points): 33 s on 16 vCPUs (Intel Xeon)."]}}